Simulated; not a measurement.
{"what": "The passage of one Ti atom through monolayer 1H-MoS₂ with two S vacancies, one in each face and as close as they can be.", "series": ["Metals through monolayer 1H-MoS₂ with two S vacancies, one in each face and as close as they can be (the metal changes)", "Ti through monolayer 1H-MoS₂ with two S vacancies, one in each face and as close as they can be, under biaxial tension (the strain changes)", "Ti through openings in monolayer 1H-MoS₂ (the opening changes)", "Ti through sheets with two chalcogen vacancies, one in each face and as close as they can be (the sheet changes)"], "method": "Plane-wave PAW DFT in our DFT code, with a smooth cutoff about 450 eV, Gaussian smearing of 0.01 eV, a dipole correction and a search for lower electronic states at each minimum and top. Structures, and every value that names no other method, are from r²SCAN+rVV10 on Γ alone, at its own lattice constant. The values of HSE06+rVV10, rev-vdW-DF2, RPBE are single points at those structures, and not their own minima or saddles. HSE06's rVV10 has our DFT code's own fitted damping. RPBE has no dispersion. Each value under energies includes the change that r²SCAN+rVV10 gave on a Γ-centred 3×3 k-mesh. The periodic cell is neutral, with one guest, and the sheet free-standing, with no substrate, metal film or field. Energies are static, with no zero-point or thermal terms, and with collinear spin and no spin–orbit coupling.", "search": "The learned potential PET-MAD-S 1.6 proposed the structures: it dropped the atom on up to ten spots of each face (or of one, where they're alike) and put it at 16 random places in the sheet, all within 2.4 Å of the defect's middle, and relaxed 12 ways through, of which 3 had their minima relaxed in DFT. The minima and tops given here were then relaxed in r²SCAN+rVV10, with every atom free and the cell fixed, the tops by a climbing elastic band. The atom was also dropped into the widest channel in r²SCAN+rVV10 itself. The path is the lowest over all those hops, which may be joined through copies by symmetry. Hops that looked far lower than the highest weren't climbed. No path was tried on which the atom stays behind in place of one of the sheet's, so a lower route may exist.", "lab_check": "The barriers are unchecked, as we found no measured one for a metal's passage through a known opening. Against related measurements, mostly on supported sheets or bulk crystals, r²SCAN+rVV10 missed two of our marks. Taking a top under the free atom's energy plus 0.3 eV as passable, it gave 4 of 5 reported outcomes (3 of them inferred with DFT's help), but not the only one that was blocked, Au at bilayer silica. For K on graphene it gave a binding 46% (0.46 eV) stronger, and a height just over 7% lower, than those on graphite, against marks of 25% and 7%. It met our marks on 6 bond lengths in graphene's holes (1.2% off on average; 4 are EXAFS fits of N-doped carbon powders) and on adatoms' sites and magnetism (5 of 6 right, but not Co's site).", "known_errors": "The search can miss a lower path or minimum. A second one, with other random starts and twice the effort, moved 5 of 58 random cases' barriers by over 0.1 eV: one down by 0.4 eV (53%), and four up by 8 to 14%. Another learned potential led DFT to a barrier over 0.1 eV lower in 2 of 27 (by 4 to 5%), and to such a deeper minimum in 1 of 28 (by 7% of its binding). Cells about twice as large moved 10 barriers by 0.05 eV on average (1.5% of their mean, but 45% of the smallest), and their binding energies by up to 7%, though the cases that depend most on the k-mesh weren't among them. In 4 cases VASP, on the same structures, differed by up to 0.02 eV in the barrier (at most 8%) and up to 0.13 eV in the binding energy (29% of that one).", "definitions": "A minimum counts if the guest has pulled none of the sheet's atoms from its place and lies within 3.2 Å of the defect's axis, or else only where no other was found. A landing is the lowest such one that an atom dropped from that side relaxed into, which can lie within the sheet, or at which the proposed paths stopped at over 2.1 Å from the middle on that side, if the way from there has the same top. A barrier is the path's top over that landing, so it leaves out the energy to get away again afterwards. The binding energy is the free atom's and the empty sheet's, less that of the deepest minimum that counts, which needn't lie on the path. A height is over the sheet's middle plane, as that lies about the atom. The solid metal is hcp Ti.", "empty_sheet": {"cell": "Mo27S52", "unstrained_lattice_constant_A": 3.172, "faces_are_alike": true, "widest_straight_channel_radius_to_the_nuclei_A": 1.73, "cell_moment_muB": {"r²SCAN+rVV10": 0.0, "HSE06+rVV10": 0.0, "rev-vdW-DF2": 0.0, "RPBE": 0.0}, "highest_filled_and_lowest_empty_level_from_the_upper_vacuum_eV": {"r²SCAN+rVV10": [-6.07, -4.88], "HSE06+rVV10": [-6.38, -4.7]}, "about": "This is the lowest form that was found from starts near the plain cut. One whose atoms have hopped to other sites could be lower.", "largest_move_as_the_opening_relaxed_A": 0.18}, "free_atom_moment_muB": {"r²SCAN+rVV10": 4.0, "HSE06+rVV10": 2.0, "rev-vdW-DF2": 3.47, "RPBE": 3.67}, "energies": {"barrier_from_above_eV": {"r²SCAN+rVV10": 3.74, "HSE06+rVV10": 3.74, "rev-vdW-DF2": 3.5, "RPBE": 3.79}, "binding_energy_eV": {"r²SCAN+rVV10": 4.83, "HSE06+rVV10": 4.86, "rev-vdW-DF2": 5.23, "RPBE": 4.45}, "top_over_the_free_atom_eV": {"r²SCAN+rVV10": -1.09, "HSE06+rVV10": -1.12, "rev-vdW-DF2": -1.73, "RPBE": -0.67}, "deepest_minimum_over_the_solid_metal_eV": {"r²SCAN+rVV10": 0.05}, "top_over_the_solid_metal_eV": {"r²SCAN+rVV10": 3.78}, "deepest_minimum_over_an_adatom_on_the_perfect_sheet_eV": {"r²SCAN+rVV10": -2.39, "HSE06+rVV10": -2.64, "rev-vdW-DF2": -2.51, "RPBE": -2.37}, "top_over_an_adatom_on_the_perfect_sheet_eV": {"r²SCAN+rVV10": 1.35, "HSE06+rVV10": 1.1, "rev-vdW-DF2": 0.99, "RPBE": 1.42}}, "agreement": {"barrier_from_above": "The 4 functionals span 0.29 eV (8% of r²SCAN+rVV10's value), and agree on the sign.", "binding_energy": "The 4 functionals span 0.78 eV (16% of r²SCAN+rVV10's value), and agree on the sign.", "top_over_the_free_atom": "The 4 functionals span 1.06 eV (97% of r²SCAN+rVV10's value), and agree on the sign."}, "rates": {"about": "log₁₀ of the passages a second of an atom at the upper landing, by Arrhenius's law with an assumed, and not calculated, attempt frequency of 10¹³ per second. It leaves out getting away on the far side, and the atom's leaving by easier ways.", "at_100_C": {"r²SCAN+rVV10": -37.5, "HSE06+rVV10": -37.5, "rev-vdW-DF2": -34.3, "RPBE": -38.2, "spread_in_decades": 3.9}, "at_400_C": {"r²SCAN+rVV10": -15.0, "HSE06+rVV10": -15.0, "rev-vdW-DF2": -13.2, "RPBE": -15.4, "spread_in_decades": 2.2}}, "landing_from_above": {"height_A": 1.82, "nearest_neighbours_A": {"Mo": [2.55, 2.55, 2.55]}, "guest_hirshfeld_moment_muB": 0.0, "guest_bader_charge_e": 1.17, "largest_move_of_a_sheet_atom_A": 0.13, "cell_moment_muB": {"r²SCAN+rVV10": 0.0, "HSE06+rVV10": 0.0, "rev-vdW-DF2": 0.0, "RPBE": 0.0}, "highest_filled_and_lowest_empty_level_from_the_upper_vacuum_eV": {"r²SCAN+rVV10": [-5.63, -4.43], "HSE06+rVV10": [-5.99, -4.2]}}, "top_of_the_path": {"height_A": 0.47, "nearest_neighbours_A": {"Mo": [2.15, 2.15, 2.73, 2.79], "S": [2.5, 2.79]}, "guest_hirshfeld_moment_muB": 0.0, "guest_bader_charge_e": 0.87, "largest_move_of_a_sheet_atom_A": 0.75, "cell_moment_muB": {"r²SCAN+rVV10": 0.0, "HSE06+rVV10": 0.0, "rev-vdW-DF2": 0.0, "RPBE": 0.0}, "highest_filled_and_lowest_empty_level_from_the_upper_vacuum_eV": {"r²SCAN+rVV10": [-5.66, -5.12], "HSE06+rVV10": [-5.99, -4.98]}, "energy_of_bending_the_sheet_alone_eV": 3.91}, "path": {"about": "From above to below, in r²SCAN+rVV10, without the finer mesh. Energies count from the landing from above, and the images' include the smearing's entropy.", "steps": [{"minimum_eV": 0.0, "height_A": 1.82, "nearest_neighbours_A": {"Mo": [2.55, 2.55, 2.55]}}, {"hop": "climbed", "top_eV": 3.71, "images_height_A": [1.82, 1.73, 1.33, 0.47, -0.05, -0.62, -1.35, -1.77, -1.82], "images_eV": [0.0, 0.42, 1.88, 3.71, 3.66, 3.64, 1.85, 0.2, 0.0], "images_cell_moment_muB": [0, 0, 0, 0, 0, 0, 0, 0, 0]}, {"minimum_eV": 0.0, "height_A": -1.82, "nearest_neighbours_A": {"Mo": [2.55, 2.55, 2.55]}}], "crosses_this_far_from_the_axis_A": 1.0, "higher_paths_tops_eV": [3.81]}, "structures": {"about": "Cartesian positions in Å, from r²SCAN+rVV10, of the guest and of 24 of the sheet's atoms about its way.", "cell": [[14.276, 8.242, 0.0], [-14.276, 8.242, 0.0], [0.0, 0.0, 17.0]], "empty": ["Mo 3.12 -1.80 0.00", "Mo 1.43 0.82 0.00", "S 3.05 0.02 1.55", "S 3.05 0.02 -1.55", "Mo 4.71 0.92 0.00", "Mo -1.43 0.82 0.00", "Mo -3.15 3.62 0.00", "S -1.54 2.63 1.55", "S -1.54 2.63 -1.55", "Mo 0.00 3.60 0.00", "S 1.54 2.63 1.55", "S 1.54 2.63 -1.55", "S 0.00 5.46 1.55", "S 0.00 5.46 -1.55", "Mo 3.15 3.62 0.00", "Mo -3.12 -1.80 0.00", "S -1.51 -2.65 1.55", "S -1.51 -2.65 -1.55", "Mo 0.00 -1.65 0.00", "S 1.51 -2.65 1.55", "S 1.51 -2.65 -1.55", "Mo -4.71 0.92 0.00", "S -3.05 0.02 1.55", "S -3.05 0.02 -1.55"], "landing_from_above": ["Ti 0.01 0.00 1.78", "Mo 3.15 -1.82 -0.02", "Mo 1.51 0.87 -0.09", "S 3.04 0.01 1.54", "S 3.14 -0.03 -1.60", "Mo 4.72 0.91 0.00", "Mo -1.51 0.87 -0.09", "Mo -3.15 3.63 0.00", "S -1.52 2.63 1.54", "S -1.54 2.73 -1.60", "Mo 0.00 3.63 -0.02", "S 1.52 2.63 1.54", "S 1.54 2.73 -1.60", "S 0.00 5.47 1.55", "S 0.00 5.50 -1.55", "Mo 3.15 3.63 0.00", "Mo -3.15 -1.82 -0.02", "S -1.52 -2.63 1.54", "S -1.59 -2.70 -1.60", "Mo 0.00 -1.74 -0.09", "S 1.52 -2.63 1.54", "S 1.59 -2.70 -1.60", "Mo -4.72 0.91 0.00", "S -3.04 0.01 1.54", "S -3.14 -0.03 -1.60"], "top_of_the_path": ["Ti -0.05 0.95 0.53", "Mo 3.16 -1.76 -0.02", "Mo 2.04 1.13 0.05", "S 3.37 -0.02 1.63", "S 3.30 0.02 -1.61", "Mo 4.91 0.89 -0.01", "Mo -2.15 0.67 0.15", "Mo -3.12 3.58 0.04", "S -1.53 2.62 1.64", "S -1.43 2.48 -1.36", "Mo 0.14 3.69 0.07", "S 1.75 2.84 1.69", "S 1.68 2.83 -1.58", "S 0.05 5.53 1.59", "S 0.04 5.47 -1.53", "Mo 3.25 3.75 0.01", "Mo -3.28 -1.90 0.03", "S -1.61 -2.70 1.57", "S -1.65 -2.69 -1.57", "Mo -0.19 -1.73 -0.03", "S 1.47 -2.58 1.50", "S 1.48 -2.58 -1.55", "Mo -4.91 0.85 0.03", "S -3.50 -0.19 1.77", "S -3.36 -0.14 -1.63"]}, "run_times": ["relaxation with r²SCAN+rVV10 in our DFT code (3 atoms): 6 s on 8 vCPUs (AMD EPYC).", "starting structures, relaxed by the learned potential PET-MAD-S 1.6 (79 atoms): 47 s on 4 vCPUs (AMD EPYC).", "r²SCAN+rVV10 relaxations in our DFT code, with searches for lower electronic states, 20 runs (79 to 80 atoms): 88 to 736 s each on 16 vCPUs (AMD EPYC).", "a search for resting places and paths, by the learned potential PET-MAD-S 1.6 (80 atoms): 1,740 s on 8 vCPUs (AMD EPYC).", "r²SCAN+rVV10 climbing elastic band in our DFT code, with a search for lower electronic states at its top, 5 runs (80 atoms): 461 to 987 s each on 16 vCPUs (AMD EPYC).", "single points in our DFT code, with searches for lower electronic states, by r²SCAN+rVV10, rev-vdW-DF2, RPBE, 4 runs (1 to 80 atoms): 363 to 1,143 s each on 16 vCPUs (AMD EPYC).", "HSE06+rVV10 single point in our DFT code, started from r²SCAN+rVV10's, with searches for lower electronic states, 2 runs (80 atoms): 68 to 82 s each on one H200.", "single points in our DFT code, with searches for lower electronic states, by r²SCAN+rVV10 (79 atoms): 178 s on 16 vCPUs (AMD EPYC).", "HSE06+rVV10 single point in our DFT code, started from r²SCAN+rVV10's, with searches for lower electronic states, 2 runs (1 to 79 atoms): 15 to 34 s each on one H100.", "r²SCAN+rVV10 single points of the free atom in our DFT code, from 2 starts of its spin, with searches for lower electronic states (1 atoms): 104 s on 8 vCPUs (AMD EPYC).", "rev-vdW-DF2 single points of the free atom in our DFT code, from 2 starts of its spin, with searches for lower electronic states (1 atoms): 72 s on 8 vCPUs (AMD EPYC).", "RPBE single points of the free atom in our DFT code, from 2 starts of its spin, with searches for lower electronic states (1 atoms): 42 s on 8 vCPUs (AMD EPYC).", "HSE06+rVV10 single points of the free atom in our DFT code, from 2 starts of its spin, with searches for lower electronic states (1 atoms): 213 s on 8 vCPUs (AMD EPYC).", "r²SCAN+rVV10 relaxation of the solid metal in our DFT code (2 atoms): 10 s on 8 vCPUs (AMD EPYC)."]}